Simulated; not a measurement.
{"step": "AlH(Me-amd)* → AlH* + Me-amd*", "abbreviations": {"Me-amd": "N,N'-dimethylacetamidinate, C4H9N2"}, "face": "NiAl(110)", "about": "Part of a network of reactions for the thermal atomic layer deposition of NiAl on itself. The slab was cut from the crystal at rev-vdW-DF2's lattice (a = 2.881 Å), and is 6.2 Å thick, with its lowest 50% of atoms held and Al and Ni outermost. In rev-vdW-DF2 it had the lowest surface energy of 8 endings of 5 low-index faces that aren't polar, each in its smallest cell, at chemical potentials midway between those of the film's equilibria with its two neighbouring solids. In rev-vdW-DF2's tests of this slab with Cl, CO and an adatom, a finer k-mesh than the energies' moved an energy of adsorption by up to 0.02 eV (1.2%), a wider cell (where the site was the same) by 0.01 eV (1.1%), and more held layers by 0.04 eV (2.9%), where the percentages are of those energies' mean size.", "method": "Plane-wave PAW DFT in our DFT code. rev-vdW-DF2 made the structures and vibrations, from starts that learned potentials proposed, and r²SCAN+rVV10, optB88-vdW and RPBE are single points on those structures. optB88-vdW is close kin to rev-vdW-DF2, so their agreement shows little, and RPBE has no dispersion, so it binds large fragments too weakly. A star marks what is adsorbed. Each fragment is alone in its cell on a clean face, where a film that grows is crowded and rough. Energies are electronic, with no zero-point energy unless they say so. The slab is Al32Ni32, with its lowest 32 atoms held, in a cell of 0.94 nm² by 25 Å, with a dipole correction. Its k-mesh is 2×2 shifted for structures and 3×3 for energies, which are extrapolated from a Gaussian smearing of 0.2 eV. Each energy had a search for lower electronic states. rev-vdW-DF2's also tested for a magnet, and the other methods have spin only where it found one. Wavenumbers are with the slab held still, so by the reduced mass the stretch of a bond to one of its atoms is too low, by up to about half where that atom is much the lighter. Reactants and products are each at their lowest found, and apart, from runs that aren't among those timed here. Atoms count as bonded within 1.22 times the sum of their covalent radii plus 0.1 Å, and hollows of different stacking aren't told apart.", "search": "The learned potential PET-MAD began 32 scans, and refined the lowest, which it also tried at 24 other places. Another learned potential climbed from 32 copies of the lowest tops. DFT tried 2 of the lowest paths, and a lower one may exist. Moves between sites and conformers are taken to be faster than the step. One calculator jumped between all these structures, which is the likely cause of any warning on its trajectory's energy.", "known_errors": ["Against 15 barriers of small molecules on Ru, Rh, Ir and NiAl, derived from measurements (three are those of functionals that match molecular beams, one of them RPBE), the mean absolute error was 0.41 eV (46% of the mean size) in rev-vdW-DF2, 0.50 (55%) in r²SCAN+rVV10, 0.35 (39%) in optB88-vdW and 0.16 (18%) in RPBE. On average rev-vdW-DF2 put the 7 from the gas 0.56 eV (77%) too low, the 5 splittings on the surface 0.29 eV (31%) too low and the 3 recombinations 0.28 eV (22%) too high. In rev-vdW-DF2, 29 differences between them of over 0.2 eV (0.87 on average) were 58% off, and 86% had the right sign. So rev-vdW-DF2 missed our pass mark (0.2 eV and 25%, with differences under 50% off and 85% right in sign). RPBE met it. Trends between faces are barely tested. No measured case had a halogen, a precursor or a large ligand, or was on Mo or a silicide.", "In all 26 whole reactions that were checked against tabulated enthalpies (of metal halides, carbonyls and RuO₄), all four methods put the way from the gaseous precursor to the film too far uphill, by a mean 1.6 to 1.9 eV a molecule (47% to 57% of the mean size). Their spread doesn't show this error, and how it's shared among the steps is unknown.", "A random 162 steps were searched again on PET-MAD alone, about three times as hard and from another seed. In rev-vdW-DF2 its top was over 0.1 eV lower (about 14% of a typical barrier) in 24, and that much higher in 11. Only 10 of the lower ones were converged saddles that lead to the products, and those were at most 0.5 eV lower.", "As a test of the program alone, VASP made r²SCAN+rVV10 single points on the same structures for 1099 steps of smaller fragments without spin. Its barriers differed from our DFT code's by a mean 0.004 eV (0.6% of their mean size), and by at most 0.03."], "outcome": "The top is a saddle that was converged on DFT's forces, with a negative curvature along its mode. DFT relaxations from its two sides gave the structures before and after it. Those could stop at 0.05 eV/Å, so either may be a shelf and no true minimum.", "top_above_the_reactants_eV": {"rev-vdW-DF2": 1.37, "r²SCAN+rVV10": 1.46, "optB88-vdW": 1.39, "RPBE": 2.33, "range": "0.96 eV, 59% of their mean size (0.09 eV without RPBE)"}, "reaction_energy_eV": {"rev-vdW-DF2": 0.66, "r²SCAN+rVV10": 0.82, "optB88-vdW": 0.59, "RPBE": 1.1, "range": "0.51 eV, 64% of their mean size (0.23 eV without RPBE)", "signs": "agree"}, "rates": {"about": "By transition-state theory, at kT/h over the highest in free energy of the top and the two sides, with no tunnelling, diffusion or count of equivalent paths. Where two fragments meet, a constant is per site, and is to be multiplied by both coverages. The adsorbate's atoms vibrate harmonically on a rigid slab, with imaginary modes and those under 50 cm⁻¹ raised to that, which understates the entropy of what is loosely bound.", "°C": [200, 300, 400], "forward": {"rev-vdW-DF2_zero_point_change_to_the_top_eV": -0.03, "rev-vdW-DF2_prefactor_over_the_top_at_300_°C_per_s": "6.5e+09", "log10_rate_constant_per_s": {"rev-vdW-DF2": [-4.5, -2.0, -0.3], "r²SCAN+rVV10": [-5.4, -2.8, -0.9], "optB88-vdW": [-4.6, -2.1, -0.4], "RPBE": [-14.6, -10.4, -7.4], "range": [10.1, 8.4, 7.1], "range_without_RPBE": [0.9, 0.8, 0.6]}}, "backward": {"rev-vdW-DF2_zero_point_change_to_the_top_eV": -0.03, "rev-vdW-DF2_prefactor_over_the_top_at_300_°C_per_s": "1.1e+11", "log10_rate_constant_per_s": {"rev-vdW-DF2": [3.8, 5.1, 5.9], "r²SCAN+rVV10": [4.5, 5.6, 6.4], "optB88-vdW": [2.8, 4.3, 5.3], "RPBE": [-1.8, 0.5, 2.0], "range": [6.3, 5.1, 4.4], "range_without_RPBE": [1.7, 1.3, 1.1]}}}, "in_rev-vdW-DF2": {"apart": {"AlH(Me-amd)*": "Al to 2 Al and 2 Ni; H to 1 Ni", "AlH*": "Al to 2 Al and 2 Ni", "Me-amd*": "N to 1 Al (×2)"}, "along_the_path": {"before": {"eV_against_the_top_on_the_structures_mesh": -0.88, "parting_Al1–N12_Å": 1.97, "bonded": "Al to 2 Al and 1 Ni; N to 1 Al (×2); C to 1 Ni"}, "top": {"eV_against_the_top_on_the_structures_mesh": 0.0, "parting_Al1–N12_Å": 2.43, "bonded": "Al to 2 Al and 2 Ni; N to 1 Al and 1 Ni; C to 1 Ni; N to 1 Al"}, "after": {"eV_against_the_top_on_the_structures_mesh": -0.27, "parting_Al1–N12_Å": 3.28, "bonded": "Al to 2 Al and 2 Ni; N to 1 Al and 1 Ni (×2); C to 1 Ni"}}, "at_the_top": {"bonds_to_the_slab_Å": {"Al1–Ni(s)": [2.3, 2.44], "Al1–Al(s)": [2.82, 2.87], "N6–Al(s)": [2.01], "N6–Ni(s)": [2.11], "C7–Ni(s)": [2.14], "N12–Al(s)": [2.0]}, "own_bonds_Å": {"C2–N6": 1.48, "N6–C7": 1.38, "C7–C8": 1.51, "Al1–N12": 2.43, "C7–N12": 1.45, "N12–C13": 1.49, "Al1–H17": 1.59}, "bader_charge_e": -0.39, "bader_charges_e": {"Al1": 1.56, "C2": 0.28, "N6": -1.28, "C7": 0.63, "C8": 0.02, "N12": -1.32, "C13": 0.27}, "work_function_eV": {"clean": 4.89, "with_it": 3.74}, "d_band_centre_of_the_bonded_atoms_when_clean_eV": -1.53, "largest_move_of_a_slab_atom_Å": 0.29, "wavenumbers_cm-1": "46 100 113 124 138 159 201 225 246 257 267 309 319 329 347 388 431 453 506 548 584 726 884 983 993 1024 1071 1080 1083 1119 1190 1283 1349 1390 1393 1407 1412 1428 1430 1441 1463 1840 2896 2900 2916 2953 2962 2982 2993 3009 3044", "structure_Å": "Al1 0.00 0.00 1.78; C2 0.74 4.46 2.61; H3 -0.20 4.94 2.28; H4 1.52 5.23 2.65; H5 0.59 4.04 3.62; N6 1.04 3.35 1.67; C7 2.16 2.60 1.95; C8 3.10 3.08 3.03; H9 2.69 2.88 4.04; H10 3.28 4.16 2.94; H11 4.07 2.58 2.96; N12 2.13 1.17 1.72; C13 2.72 0.34 2.81; H14 3.82 0.47 2.88; H15 2.56 -0.72 2.54; H16 2.25 0.54 3.78; H17 -0.17 0.10 3.36; Al(s) 1.57 -1.48 -0.11; Al(s) -1.90 1.05 -0.03; Ni(s) -0.93 -1.32 -0.05; Ni(s) 0.59 0.86 -0.27; Al(s) -0.18 3.28 0.08; Ni(s) 2.37 3.55 0.05; Al(s) 3.17 1.01 0.02"}}, "doubts": ["Some of these results are doubtful; see the notes after them."], "notes_on_the_results": {"doubts": ["On a rigid slab the saddle has no imaginary mode, so its lowest one is left out of the rates."]}, "run_times": ["a search for a fragment's poses with the learned potential PET-MAD (81 atoms): 625 s on 16 vCPUs (AMD EPYC).", "a search for a step's saddles with the learned potential PET-MAD (81 atoms): 2,177 s on 16 vCPUs (AMD EPYC).", "rev-vdW-DF2 search for a saddle and its ends in our DFT code, with the learned potential PET-MAD choosing the steps (81 atoms): 517 s on 16 vCPUs (AMD EPYC).", "rev-vdW-DF2 relaxation of a slab in our DFT code (64 atoms): 23 s on 16 vCPUs (AMD EPYC).", "rev-vdW-DF2 single point on a slab in our DFT code, with a search for lower electronic states, 3 runs (64 to 81 atoms): 12 to 281 s each on 16 vCPUs (AMD EPYC).", "r²SCAN+rVV10 single point on a slab in our DFT code, with a search for lower electronic states, 2 runs (64 to 81 atoms): 68 to 144 s each on 16 vCPUs (AMD EPYC, Intel Xeon).", "optB88-vdW single point on a slab in our DFT code, with a search for lower electronic states, 2 runs (64 to 81 atoms): 25 to 48 s each on 16 vCPUs (AMD EPYC, Intel Xeon).", "RPBE single point on a slab in our DFT code, with a search for lower electronic states, 2 runs (64 to 81 atoms): 17 to 41 s each on 16 vCPUs (AMD EPYC).", "searches for saddles and their ends with a learned potential, and not DFT (81 atoms): 29 s on one shared H100.", "rev-vdW-DF2 force constants of an adsorbate by finite differences in our DFT code, 3 runs (81 atoms): 436 to 629 s each on 16 vCPUs (AMD EPYC)."]}